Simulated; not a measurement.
{"formula": "Sr5CaAl2O8F2", "space_group": "Fmm2", "property": "point defect", "of": {"defect": "Li on Sr's site", "site": ["Sr", "8d", 0.1678, 0, 0.3359]}, "method": {"name": "DD-RSH-CAM supercell at one k-point, with the atoms held where r²SCAN left them after a search in PBEsol, and corrected for its size", "program": "VASP 6.6.1, with our DFT code for the band gap and the permittivities, and pydefect 0.10.1 for the correction", "known_error": "Four deep acceptors' levels were 0.4 to 1.2 eV deeper than measured."}, "notes": ["VASP then ran DD-RSH-CAM on four of the defect's structures and on the perfect cell, with the atoms held. Those are the states that were stable in r²SCAN or might become so, and the hybrid hasn't tested any other charge. The valence-band top is the perfect cell's highest level, moved by r²SCAN's step from its k-point to the true top, and the gap of 7.8 eV is DD-RSH-CAM's by our DFT code. DD-RSH-CAM's share of exact exchange falls from 100% at short range to 31% at long range, which is the inverse of the crystal's electronic permittivity, and is half way between at 0.3 Å.", "This Li has no valence electron left to give once the defect's charge is −1, so at +1 and +3 the further holes are on the host's atoms. Only the nearest neighbours are listed, so longer bonds may be left out.", "The remaining notes are on the crystal's structure and ground state.", "The gap in r²SCAN is typically 20 to 30% too narrow, by our tests."], "caution": "Some of these results are doubtful; see the notes after them.", "structure": {"cell": {"a": 9.514, "b": 11.077, "c": 9.41}, "sites": [["Sr", "4a", 0, 0, 0], ["Sr", "8b", 0.25, 0.25, 0.0903], ["Sr", "8d", 0.1678, 0, 0.3359], ["Ca", "4a", 0, 0, 0.6623], ["Al", "8c", 0, 0.2497, 0.3366], ["O", "8c", 0, 0.1471, 0.4831], ["O", "8c", 0, 0.1466, 0.1934], ["O", "16e", 0.1418, 0.1473, 0.8327], ["F", "8d", 0.2441, 0, 0.5872]], "relaxed_in": "r²SCAN", "starting_structure": "a calculated one from the Materials Project"}, "values": {"host_band_gap_eV": 7.8, "stable_charges": [3, 1, -1], "further_charges_may_be_stable": true, "transition_levels": [{"charges": "+3/+1", "above_valence_band_eV": 1.53, "below_conduction_band_eV": 6.28}, {"charges": "+1/-1", "above_valence_band_eV": 2.06, "below_conduction_band_eV": 5.75}]}, "ground_state": {"method": "r²SCAN", "program": "our DFT code", "energy_above_hull_meV_per_atom": 9, "magnetic_order": "none"}, "notes_on_the_results": {"notes": ["Charges from +3 to −1 were calculated, in a supercell of 72 atoms whose images lie 9.5 Å apart. There, at one mean-value k-point, away from Γ, VASP relaxed 18 defect structures with PBEsol, and then, with r²SCAN, the best at each charge that the defect held. A relaxation stops, often at its first step in the second functional, once it is predicted to gain under 4 meV more in the first or 8 meV in the second, and that gain is counted. One that runs out of steps may have up to 50 meV left. The size correction (after Kumagai and Oba) uses a static permittivity of 16.1 to 17.1 by axis. Of three sites it is on the one that is lowest at a charge of −1, by 0.13 and 0.54 eV in PBEsol. Its other charges were started only there, and on another site its levels may differ.", "As the Fermi level rises through the gap, the defect's charge goes from +3 to +1, then −1. (+3/+1) lies 1.53 eV above the valence-band top and 6.28 eV below the conduction-band bottom. It takes more than one electron at once, and there the charge +2 lies at most 1.53 eV higher (which is what a free hole adds to the charge of +1), so the size of any negative U isn't known. (+1/−1) lies 2.06 eV above the valence-band top and 5.75 eV below the conduction-band bottom. It takes more than one electron at once (negative U), and there the charge 0 lies 0.18 eV higher.", "Counting from the valence-band top, the study from r²SCAN's energies, in HSE06's gap of 6.0 eV, has (+3/0) unsettled at 0.04 eV; (0/−1) at 1.16 eV. That puts (0/−1) 4.84 eV below HSE06's conduction-band bottom. That study's energy at a charge of 0 isn't plain r²SCAN's, whose self-interaction tends to spread a carrier. The trapped hole's energy is taken from its orbital, as calculated in the same structure without that carrier.", "At a charge of −1, it has 2 O at 1.95 Å and 2 F at 2.21 to 2.30 Å, where Sr had 6 O at 2.44 to 2.67 Å and 2 F at 2.48 Å (of which 4 O are now 3.20 to 3.29 Å away), and lies 0.7 Å off the site. At a charge of +1, it has 3 O at 1.93 to 2.34 Å and 2 F at 2.43 to 2.66 Å, where Sr had 6 O at 2.44 to 2.67 Å and 2 F at 2.48 Å (of which 3 O are now 3.20 to 3.33 Å away), and lies 0.7 Å off the site, and 2 O atoms have moved 0.8 Å off their sites, and two O have formed a bond of 1.52 Å. At a charge of +3, it has 1 F at 1.91 Å and 2 O at 2.05 Å, where Sr had 6 O at 2.44 to 2.67 Å and 2 F at 2.48 Å (of which 4 O are now 2.89 to 3.01 Å away and 1 F is now 3.24 Å away), and lies 0.8 Å off the site, and 4 O atoms have moved 0.7 to 0.8 Å off their sites, and two O have formed a bond of 1.52 Å.", "At a charge of +1, DD-RSH-CAM leaves a force of 1.4 eV/Å, net of any in the perfect cell, on an atom, so that state might gain up to some tenths of an eV by relaxing. With self-interaction taken out, the study in r²SCAN traps a hole 1.16 eV from the valence-band top, at a charge of 0. Methods can differ by half an eV or more on such a carrier, even on one structure.", "In the study in r²SCAN, the last hole at a charge of +3 is bound hardly more deeply, if at all, than one that traps itself in the perfect crystal, which gains 0.77 eV with its self-interaction avoided. So it may belong or pass to the host, and that charge may not be stable. In our tests on nine oxides of Zn, Cd or main-group metals, DD-RSH-CAM's gap was always wider than the measured one, by 0.7 eV on average. So this gap may be too wide, and levels may lie nearer one edge or both than is given."]}, "run_times": {"this_property": ["Our DFT code, r²SCAN DFPT permittivity and Born charges with their ground state (18 atoms, 36 k-points, further k-points of its own for the field's response): 16 s on 16 vCPUs (AMD EPYC).", "Our DFT code, RPA@r²SCAN dielectric matrix at one q-point with its ground state (18 atoms, 4 k-points, 1,034 empty bands, 150 eV screening cutoff): 51 s on 16 vCPUs (Intel Xeon).", "Our DFT code, DD-RSH-CAM single point (18 atoms, 3×3×3 k-mesh): 36 s on 16 vCPUs (Intel Xeon).", "Our DFT code, DD-RSH-CAM's screened stand-in single point with band energies (18 atoms, 3×3×3 k-mesh, bands at 2 k-points): 70 s on 16 vCPUs (Intel Xeon).", "Our DFT code, r²SCAN single point (18 atoms, 36 k-points): 14 s on 4 vCPUs (Intel Xeon).", "Our DFT code, HSE06 single point with band energies (18 atoms, 3×3×3 k-mesh, bands at 2 k-points): 69 s on 16 vCPUs (Intel Xeon).", "Our DFT code, r²SCAN single point with band energies (18 atoms, 75 k-points, bands at 4 k-points): 16 s on 4 vCPUs (Intel Xeon).", "Our DFT code, r²SCAN DFPT Γ-point phonons, permittivity and Born charges with their ground state (18 atoms, 36 k-points, further k-points of its own for the field's response): 35 s on 16 vCPUs (AMD EPYC).", "pydefect, finite-size charge corrections, 33 runs: 2 to 3 s each on 4 vCPUs, summing to 84 s.", "Its runs, timed or not, include those on the perfect crystal, and the semilocal search for the defect's structures."]}}